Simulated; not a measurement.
{"formula": "SrBi2Ta2O9", "space_group": "Cmc2_1", "property": "a dopant's or impurity's charge states, levels and formation energy", "of": {"defect": "In on Bi's site"}, "series": ["Guests on Bi's site in SrBi2Ta2O9 (Cmc2_1)", "In on Bi's site in different crystals"], "results": {"r²SCAN": {"method": {"name": "r²SCAN supercell at one k-point, searched from several starting structures in PBEsol, corrected for its size, and set against HSE06's band edges, with the energies of the states that are stable or nearly so from a larger supercell of 252 atoms", "program": "VASP 6.6.1 for the supercells and the alignment of the band edges, and our DFT code for the host's permittivities, gap in HSE06 and competing phases, with our own scripts for the search, the relaxations and the size correction", "known_error": "As it's run here, against 16 measured levels of s and p elements on a site (12 in Si or Ge), this method was 0.09 eV off on average, or 7% of the gap (34% at worst), where guessing mid-gap is 31% off. That passed our mark. It gave no value for 2 more. The tests of the method as it's run here weren't blind: the calculation, and our rules for which values count, were refined after results on those cases had been seen, though nothing was fitted to them. Formation energies were checked only for 8 interstitial 3d metals in Si, and were 0.43 eV (16%) from measured ones on average, and mostly too low.", "formation_energies": "They are VASP's, all lowered by 0.09 eV, which is our DFT code's difference from it on single points at a charge of 0, each with its own elements. That is because VASP's PAW files here are lighter."}, "values": {"host_band_gap_in_HSE06_eV": 3.77, "stable_charges": [0, -2], "further_charges_may_be_stable": true, "transition_levels": [{"charges": "0/-2", "above_valence_band_eV": 3.36, "below_conduction_band_eV": 0.41}], "formation_energy_with_fermi_level_at_valence_band_top_eV": {"0": 1.07, "-1": 4.55, "-2": 7.79}, "formation_energy_with_fermi_level_in_mid_gap_eV": 1.07, "growth_for_these_energies": {"favours_the_defect": "most", "chemical_potentials_from_elements_at_0_K_eV": {"In": -2.98, "Bi": -1.73}, "in_equilibrium_with": ["solid In₂O₃ from the Materials Project", "solid SrTa₂O₆ from the Materials Project"]}, "capture_of_a_carrier": {"charge_before": -2, "captures": "hole", "zero_phonon_line_eV": 3.24, "relaxation_energy_eV": 1.31, "mean_phonon_energy_meV": 41, "huang_rhys_factor": 31.8, "classical_barrier_to_nonradiative_capture_eV": 0.72, "emission_peak_if_radiative_eV": 1.93, "emission_width_at_300_K_eV": 0.67}}, "bader_charges": {"method": "Bader's partition of r²SCAN's density in our DFT code, on VASP's structures and spins, in units of e. They are usually much smaller than formal charges.", "by_the_cell's_charge": {"0": {"guest": 1.98, "atom_that_it_replaces": 1.98, "nearest_neighbours": [{"element": "O", "count": 6, "mean_charge": -1.24, "in_the_perfect_crystal": -1.23}]}, "−2": {"guest": 0.83, "atom_that_it_replaces": 1.98, "nearest_neighbours": [{"element": "O", "count": 6, "mean_charge": -1.23, "in_the_perfect_crystal": -1.23}]}}}, "second_code": {"method": "Our DFT code repeated the stable states in r²SCAN as single points on VASP's structures and spins, with its own PAW files and its own energies of the elements. It then searched each for a lower electronic state, with the spin free and the atoms held. The structures, the band edges, any change in a larger supercell and any hydrogen-like estimate are taken from the first calculation, so those aren't checked.", "levels_above_valence_band": {"(0/−2)": {"VASP_eV": 3.36, "dft_eV": 3.35, "difference_as_percent_of_the_gap": -0.2}}, "formation_energy_from_the_elements_in_mid_gap": {"VASP_eV": -0.1, "dft_eV": -0.18}, "search_by_charge": {"0": "It found no state more than 0.05 eV lower.", "−2": "It found no state more than 0.05 eV lower."}}}, "HSE06": {"method": {"name": "HSE06 supercell at one k-point, with the atoms relaxed from where r²SCAN left them after a search in PBEsol, and also from where the other hybrid did, and corrected for its size, with r²SCAN's changes of energy in a larger supercell of 252 atoms", "program": "Our DFT code, after the semilocal runs in VASP 6.6.1, with our own scripts for the search, the relaxations and the size correction", "known_error": "As it's run here, against 18 measured levels of s and p elements on a site (13 in Si or Ge), this method was 0.08 eV off on average, or 9% of the gap (36% at worst), and mostly too high, where guessing mid-gap is 32% off. That passed our mark. The tests of the method as it's run here weren't blind: the calculation, and our rules for which values count, were refined after results on those cases had been seen, though nothing was fitted to them."}, "values": {"host_band_gap_eV": 3.76, "stable_charges": [0, -2], "further_charges_may_be_stable": true, "transition_levels": [{"charges": "0/-2", "above_valence_band_eV": 3.36, "below_conduction_band_eV": 0.4}]}}, "DD-RSH-CAM": {"method": {"name": "DD-RSH-CAM supercell at one k-point, with the atoms relaxed from where r²SCAN left them after a search in PBEsol, and also from where the other hybrid did, and corrected for its size, with r²SCAN's changes of energy in a larger supercell of 252 atoms", "program": "Our DFT code, after the semilocal runs in VASP 6.6.1, with our own scripts for the search, the relaxations and the size correction", "known_error": "As it's run here, against 16 measured levels of s and p elements on a site (13 in Si or Ge), this method was 0.10 eV off on average, or 10% of the gap (42% at worst), and mostly too high, where guessing mid-gap is 31% off. That passed our mark. It gave no value for 2 more. The tests of the method as it's run here weren't blind: the calculation, and our rules for which values count, were refined after results on those cases had been seen, though nothing was fitted to them."}, "values": {"host_band_gap_eV": 4.43, "stable_charges": [0, -2], "further_charges_may_be_stable": true, "transition_levels": [{"charges": "0/-2", "above_valence_band_eV": 3.86, "below_conduction_band_eV": 0.57}]}}}, "agreement": "The functionals r²SCAN, HSE06 and DD-RSH-CAM agree that this defect can turn negative (an acceptor level), and that it is stable at a charge of 0 and −2. A level counts here however deep it is, and needn't dope the crystal. Further charges may be stable in each. The one level that can be compared is (0/−2): r²SCAN, HSE06 and DD-RSH-CAM put it 89%, 89% and 87% of the way up their gaps, and differ by 2% of the gap. These results aren't independent: the hybrids start from r²SCAN's structures and spins, or from each other's, and try no other charge, and r²SCAN takes HSE06's band edges. At a charge of 0 the two hybrids ended in different structures. Each tried the other's only where its notes say so, and no value of r²SCAN's comes from either.", "formation_energy_from_the_elements_in_mid_gap": {"about": "The guest comes from its element at 0 K, and any atom that it replaces returns to its own, so no compound limits their chemical potentials. The Fermi level is in the middle of HSE06's gap, and each method has its own lowest charge there. The elements have r²SCAN's structures and magnetic orders in each method, but for weak moments and moves worth under 0.05 eV, and any change that r²SCAN found in a larger supercell is added in each. Unless it's noted otherwise, the r²SCAN and rev-vdW-DF2 values are VASP's, shifted by our DFT code's difference from it on single points in r²SCAN. The HSE06 value comes from the same code and supercells as its levels, with no dispersion forces. The rev-vdW-DF2 value comes from single points in VASP on r²SCAN's structures and spins, at each charge within 0.5 eV of the lowest in r²SCAN. HSE06's and rev-vdW-DF2's formation energies haven't been checked against measurements.", "r²SCAN": {"program": "VASP, shifted towards our DFT code", "charge": 0, "energy_eV": -0.18}, "HSE06": {"program": "our DFT code", "charge": 0, "energy_eV": -0.17, "by_charge_with_fermi_level_at_valence_band_top_eV": {"0": -0.17, "−2": 6.55}}, "rev-vdW-DF2": {"program": "VASP, shifted towards our DFT code", "charge": 0, "energy_eV": 0.21}, "agreement": {"on_the_sign": "they disagree", "spread_eV": 0.39, "spread_as_percent_of_the_mean_size": 209}}, "explaining_quantities": {"about": "These are for the first supercell, and the charges that came out stable, except those whose energy is only an estimate. Each functional relaxes from the last one's structure, and stops once it's predicted to gain under 8 meV more (16 in r²SCAN, after its first step), so distances may be a few hundredths of an Å off its own minimum, or still the last one's. One k-point can split bonds that should be equal, by as much as 6% for a soft centre in a narrow gap, and so a splitting of that size doesn't show a real distortion. A guest's move off its site may be false too. Orbitals are Kohn–Sham ones at the supercell's one k-point, which misses the band edges, and count from that functional's own valence-band top with no correction for the cell's charge, so they aren't transition levels. The nearest atoms needn't all be bonded.", "host_band_edges_on_r²SCAN's_structure_with_the_mean_potentials_aligned": {"r²SCAN": {"valence_band_top_eV": 0.0, "conduction_band_bottom_eV": 2.92}, "HSE06": {"valence_band_top_eV": -0.57, "conduction_band_bottom_eV": 3.2}}, "host_static_permittivity_in_r²SCAN_principal_values": [65.8, 75.7, 85.4], "r²SCAN": {"moments_and_shares": "within VASP's atomic spheres", "nearest_atoms_of_the_replaced_atom_Å": {"O": [2.18, 2.27, 2.32, 2.46, 2.53, 2.61]}, "by_charge": {"0": {"nearest_atoms_Å": {"O": [2.14, 2.18, 2.19, 2.22, 2.31, 2.43]}, "guest_off_its_site_Å": 0.26, "largest_move_of_a_host_atom_Å": 0.32, "the_cell's_moment_μB": 0, "highest_filled_orbital": {"eV": -0.01, "percent_on_the_guest": 0}, "lowest_empty_orbital": {"eV": 3.25, "percent_on_the_guest": 0}}, "-2": {"nearest_atoms_Å": {"O": [2.46, 2.54, 2.56, 2.67, 2.88, 2.91]}, "guest_off_its_site_Å": 0.31, "largest_move_of_a_host_atom_Å": 0.38, "the_cell's_moment_μB": 0, "highest_filled_orbital": {"eV": 1.99, "percent_on_the_guest": 57}, "lowest_empty_orbital": {"eV": 3.21, "percent_on_the_guest": 0}}}}, "HSE06": {"moments_and_shares": "Hirshfeld's and Voronoi's, in our DFT code", "nearest_atoms_of_the_replaced_atom_Å": {"O": [2.13, 2.23, 2.31, 2.39, 2.55]}, "by_charge": {"0": {"nearest_atoms_Å": {"O": [2.13, 2.14, 2.15, 2.16, 2.31, 2.58]}, "guest_off_its_site_Å": 0.27, "largest_move_of_a_host_atom_Å": 0.33, "the_cell's_moment_μB": 0, "highest_filled_orbital": {"eV": -0.03, "percent_on_the_guest": 0}, "lowest_empty_orbital": {"eV": 4.12, "percent_on_the_guest": 0}}, "-2": {"nearest_atoms_Å": {"O": [2.44, 2.55, 2.56, 2.75, 2.83, 2.89]}, "guest_off_its_site_Å": 0.34, "largest_move_of_a_host_atom_Å": 0.36, "the_cell's_moment_μB": 0, "highest_filled_orbital": {"eV": 2.12, "percent_on_the_guest": 54}, "lowest_empty_orbital": {"eV": 4.07, "percent_on_the_guest": 0}}}}, "DD-RSH-CAM": {"moments_and_shares": "Hirshfeld's and Voronoi's, in our DFT code", "nearest_atoms_of_the_replaced_atom_Å": {"O": [2.11, 2.2, 2.31, 2.34, 2.57]}, "by_charge": {"0": {"nearest_atoms_Å": {"O": [2.08, 2.08, 2.11, 2.14, 2.3]}, "guest_off_its_site_Å": 0.33, "largest_move_of_a_host_atom_Å": 0.32, "the_cell's_moment_μB": 0, "highest_filled_orbital": {"eV": -0.01, "percent_on_the_guest": 0}, "lowest_empty_orbital": {"eV": 4.8, "percent_on_the_guest": 0}}, "-2": {"nearest_atoms_Å": {"O": [2.42, 2.53, 2.55, 2.77, 2.79, 2.92]}, "guest_off_its_site_Å": 0.34, "largest_move_of_a_host_atom_Å": 0.34, "the_cell's_moment_μB": 0, "highest_filled_orbital": {"eV": 2.29, "percent_on_the_guest": 56}, "lowest_empty_orbital": {"eV": 4.76, "percent_on_the_guest": 0}}}}}, "structure": {"host": {"relaxed_in": "r²SCAN", "relaxed_by": "our DFT code", "cell": {"a": 25.143, "b": 5.553, "c": 5.558}, "sites": [["Sr", "4a", 0, 0.2478, 0], ["Bi", "8b", 0.1999, 0.2819, 0.0875], ["Ta", "8b", 0.0833, 0.2521, 0.4973], ["O", "4a", 0, 0.2068, 0.4833], ["O", "8b", 0.0675, 0.4914, 0.7453], ["O", "8b", 0.0836, 0.0127, 0.2263], ["O", "8b", 0.1567, 0.317, 0.4776], ["O", "8b", 0.2503, 0.0204, 0.2961]], "starting_structure": "a measured one from the Crystallography Open Database"}, "defect_in_r²SCAN": {"supercell_vectors_Å": [[0.0, 0.0, -11.117], [0.0, 11.105, -5.558], [12.571, -2.776, 0.0]], "the_16_nearest_atoms_from_the_guest_by_charge_Å": {"0": [["O", 1.2, 1.26, 1.24], ["O", 0.99, -1.56, 1.15], ["O", 1.07, 1.03, -1.6], ["O", -1.28, -0.01, 1.81], ["O", -1.32, 1.78, -0.64], ["O", 0.86, -1.65, -1.56], ["O", 3.38, -0.69, -0.63], ["Bi", -0.13, 2.35, 2.68], ["Bi", 2.35, 2.7, -0.04], ["Bi", 2.28, -0.44, 2.73], ["Bi", 2.23, -0.45, -2.82], ["Bi", -0.23, 2.28, -2.81], ["Bi", 2.24, -2.85, -0.05], ["O", -1.3, 0.09, -3.43], ["O", -3.22, -1.68, 0.69], ["O", -1.31, -3.51, -0.66]], "-2": [["O", 1.45, -1.41, 1.39], ["O", 1.52, 1.45, 1.43], ["O", 1.55, 1.38, -1.49], ["O", 1.54, -1.58, -1.51], ["O", -0.86, 2.7, -0.48], ["O", -0.89, 0.35, 2.74], ["O", -2.76, -1.37, 1.03], ["O", -0.91, -3.24, -0.41], ["O", -0.89, 0.38, -3.26], ["O", -3.03, 1.43, 1.08], ["O", -2.73, -1.47, -1.81], ["Ta", -2.69, 0.02, 2.49], ["Bi", 0.22, 2.6, -2.63], ["Bi", 2.72, -2.61, 0.15], ["Bi", 2.7, -0.16, -2.65], ["O", -3.11, 1.35, -1.7]]}}}, "notes": {"on all the methods": ["Charges from 0 to −2 were calculated, in a supercell of 112 atoms whose images lie 11.1 Å apart. There, at one mean-value k-point, away from Γ, VASP relaxed 47 defect structures with PBEsol, and then, with r²SCAN, the best at each charge that the defect held. A relaxation stops, often at its first step in the second functional, once it is predicted to gain under 4 meV more in the first or 8 meV in the second (16 after its first step), and that gain is counted. One that runs out of steps may have up to 50 meV left. The size correction (after Kumagai and Oba) uses a static permittivity of 66 to 85 by axis. Of the structures in PBEsol, 28 began from random distortions, at charges of 0, −1 and −2, and three of these came to no usable end. Where PBEsol left other forms near the best there, the lowest few were relaxed in r²SCAN too. Last, three in PBEsol began from the best structure of a nearby charge. That stage found no clearly lower state that is counted. Since the first supercell's size can decide between close structures, one more of them, at a charge of 0, was relaxed in r²SCAN in a larger one too. No clearly lower state came of that.", "No run was made at a positive charge, since the search stops where PBEsol shows no level of the defect's own for more holes, so such a state isn't ruled out. No sure result came of the search for a distortion that traps a hole at a charge of −2, so a lower state at a charge of −1 may have been missed.", "Only the nearest neighbours are listed, so longer bonds may be left out.", "Every value leaves out spin–orbit coupling, which in r²SCAN narrows the host's gap by 0.02 eV (1%).", "The host was relaxed with its symmetry kept. On a coarser k-mesh that both codes took, VASP's gap with the supercell's PAW files differs from our DFT code's in HSE06 by −0.061 eV (−1.6%), and in DD-RSH-CAM by −0.062 eV (−1.4%). The conduction-band bottom is set by our DFT code's gap, so depths below it from VASP's cells would change by as much against VASP's own.", "DD-RSH-CAM's share of exact exchange comes from the electronic permittivity in r²SCAN, and wasn't made self-consistent. Fitted to the screening in the random-phase approximation on r²SCAN's bands, its inverse range is 1.40 Å⁻¹.", "The search can still miss a lower structure. In 91 settled defects of a random sample, twelve further random starting structures at each charge that they held lowered the least energy at some Fermi level by over 0.1 eV in 11, in r²SCAN's first supercell. The median of those falls was 0.4 eV (17% of the gap), and the largest 1.9 eV. Counting unstable charges too, 27 of 424 states fell by over 0.1 eV. This record's values include no such further random structures.", "To scale any error here, 0.1 eV is 2.7% of this crystal's gap in HSE06. The tests and other runs of ours that the methods' notes cite mostly used earlier builds of the programs."], "on r²SCAN": ["Aligned by the mean electrostatic potential, HSE06's valence-band top lies 0.57 eV below r²SCAN's, and its conduction-band bottom 0.28 eV above r²SCAN's, whose gap is 2.92 eV with the supercell's settings. Unless it is said below, a deep level stays put while those edges move, so its depth changes by that edge's shift.", "With r²SCAN, VASP also relaxed the states that are stable or nearly so in a larger supercell, of 252 atoms whose images lie 15.1 Å apart, and corrected them likewise. That changed their energies by 0.00 eV at 0, −0.02 eV at −1 and −0.05 eV at −2. The results include those changes, while the structures and the relaxation that follows a capture are the first cell's. Any other charge takes the change of the nearest one that was repeated. Counting from the valence-band top, the first cell alone gave (0/−2) at 3.38 eV.", "The level (0/−2) takes more than one electron at once (negative U), and there the charge −1 lies 0.12 eV higher.", "At a charge of −2, it has 6 O at 2.46 to 2.91 Å, where Bi had 6 O at 2.16 to 2.65 Å, and lies 0.3 Å off the site. At a charge of 0, it has 6 O at 2.14 to 2.43 Å, where Bi had 5 O at 2.16 to 2.55 Å, and lies 0.3 Å off the site.", "At a charge of −2 the defect can capture a hole from the valence-band top, which frees 3.24 eV. The atoms then move, by 5.3 amu^½ Å in mass-weighted distance, and give 1.31 eV to phonons, so the emission peaks at 1.93 eV. Of that relaxation, 0.30 eV is the correction for the cell's size, mostly for the ions' polarisation beyond it. The motion and its forces are only those within the cell. By the forces that set off that motion, the phonons' mean energy is 41 meV, and so the Huang–Rhys factor is 32. That makes the band 0.55 eV wide at half its height in the cold, and 0.67 eV at 300 K. The two states' parabolas cross 0.72 eV up, which is the classical barrier to capture without light. Any error in HSE06's gap passes into these energies. This capture is at the level (−1/−2), 3.24 eV above the valence-band top and 0.53 eV below the conduction-band bottom. That isn't among the levels above, since the state at a charge of −1 misses being stable by 0.12 eV where it comes nearest. In that state, with one unpaired electron and 57% of the atoms' spin on one In, it has 6 O at 2.23 to 2.64 Å, where Bi had 6 O at 2.16 to 2.65 Å. Stiff modes rule the phonons' mean energy, so the Huang–Rhys factor is a lower bound. The hole is taken from its band's edge, though by this method it first traps itself in this crystal, by 0.61 eV, which would lower the zero-phonon line by as much. In our tests of an earlier version of this method in GaN, emission peaks were 0.15 to 0.9 eV too low, or 4 to 26% of its gap.", "These further numbers aren't settled. At a charge of −1 the search for a trapped hole found one that is bound by 3.05 eV, but its level reached the gap's other edge, where this method can't follow it. The distortion that traps the hole costs 0.44 eV, so that its light would peak at 0.27 eV.", "O₂ is taken as no richer than at 1000 K and 1 bar, and all else is at 0 K.", "In such a compound of Bi and Ta, HSE06's gap may be too wide as well as too narrow, and the levels' depths err with it. The edges' error also passes into the formation energies of charged states, and of those with a shallow or localised carrier.", "The chemical potentials rest on energies at 0 K in r²SCAN, by our DFT code, of the elements, the host and any competing phases, each relaxed within its symmetry and searched for lower magnetic states in small cells. Those phases were picked from lists of known and predicted crystals by earlier calculations and learned potentials' estimates, so one may have been missed. Unmeasured cells that seem to be only the host with a little of the guest weren't counted.", "The formation energy depends only on the difference between the two chemical potentials, and other pairs may give the same."], "on HSE06": ["Our DFT code then relaxed the perfect cell and four of the defect's structures in HSE06, on the same lattice. The perfect cell's atoms moved by up to 0.07 Å, which gained 0.29 eV, and the defect's structures were given the same moves beforehand. The valence-band top and the gap of 3.76 eV are HSE06's by our DFT code for the crystal's own cell, whose atoms were relaxed likewise, but on a k-mesh and with its symmetry kept. That narrowed the gap by 0.01 eV.", "At each structure's end our DFT code searched for a lower electronic state, with the net spin free. The atoms were held in that search, so it can miss a state that is lower only once they have moved. For the states that count it found none more than 0.03 eV lower.", "At a charge of 0 the defect was also relaxed from the structure and spin that it has in DD-RSH-CAM, which gave no clearly lower state that it holds tightly.", "With r²SCAN, VASP also relaxed the states that are stable or nearly so in a larger supercell, of 252 atoms whose images lie 15.1 Å apart, and corrected them likewise. That changed their energies by 0.00 eV at 0, −0.02 eV at −1 and −0.05 eV at −2. HSE06 wasn't run in that cell, and its energies at those charges are given the same changes. Any other charge takes the change of the nearest one that was repeated.", "As the Fermi level rises through the gap, the defect's charge goes from 0 to −2. (0/−2) lies 3.36 eV above the valence-band top and 0.40 eV below the conduction-band bottom. It takes more than one electron at once (negative U), and there the charge −1 lies 0.18 eV higher. No positive state was found to be stable in the gap.", "Counting from the valence-band top, the study from r²SCAN's energies, in HSE06's gap of 3.77 eV on r²SCAN's structure, has (0/−2) at 3.36 eV.", "At a charge of −2, it has 6 O at 2.44 to 2.89 Å, where Bi had 6 O at 2.12 to 2.77 Å, and lies 0.3 Å off the site. At a charge of 0, it has 6 O at 2.13 to 2.58 Å, where Bi had 6 O at 2.12 to 2.77 Å, and lies 0.3 Å off the site.", "The defect's own relaxation in HSE06 gained 0.04 eV at 0, 0.02 eV at −1 and 0.04 eV at −2.", "The following capture's numbers are only for information, and aren't settled, since one of its two states isn't counted as stable. At a charge of −2 the defect can capture a hole from the valence-band top, which frees 3.18 eV. The atoms then move, by 5.5 amu^½ Å in mass-weighted distance, and give 1.43 eV to phonons, so the emission peaks at 1.75 eV. Of that relaxation, 0.32 eV is the correction for the cell's size, mostly for the ions' polarisation beyond it. The motion and its forces are only those within the cell. By the forces that set off that motion, the phonons' mean energy is 40 meV, and so the Huang–Rhys factor is 35. That makes the band 0.57 eV wide at half its height in the cold, and 0.70 eV at 300 K. The two states' parabolas cross 0.54 eV up, which is the classical barrier to capture without light. Any error in HSE06's gap passes into these energies. This capture is at the level (−1/−2), 3.18 eV above the valence-band top and 0.58 eV below the conduction-band bottom. That isn't among the levels above, since the state at a charge of −1 misses being stable by 0.18 eV where it comes nearest. In that state, with one unpaired electron and 57% of the atoms' spin on one In, it has 6 O at 2.20 to 2.67 Å, where Bi had 6 O at 2.12 to 2.77 Å.", "In such a compound of Bi and Ta, HSE06's gap may be too wide as well as too narrow, and the levels' depths err with it."], "on DD-RSH-CAM": ["Our DFT code then relaxed the perfect cell and four of the defect's structures in DD-RSH-CAM, on the same lattice. The perfect cell's atoms moved by up to 0.13 Å, which gained 1.06 eV, and the defect's structures were given the same moves beforehand. The valence-band top and the gap of 4.43 eV are DD-RSH-CAM's by our DFT code for the crystal's own cell, whose atoms were relaxed likewise, but on a k-mesh and with its symmetry kept. That narrowed the gap by 0.03 eV. DD-RSH-CAM's share of exact exchange falls from 100% at short range to 19% at long range, which is the inverse of the crystal's electronic permittivity, and is half way between at 0.3 Å. Where a band edge is made of d levels whose shell isn't full, DD-RSH-CAM's gap can be far too wide: by 1 to 3 eV in the monoxides from MnO to NiO (Liu et al., 2020, J. Phys.: Condens. Matter 32, 015502). In our tests it is 0.7 eV too wide in TiO₂, whose shell is empty, and in LiCoO₂, whose cobalt has no moment, it is 6.5 eV where HSE06 gives 4.2.", "At each structure's end our DFT code searched for a lower electronic state, with the net spin free. The atoms were held in that search, so it can miss a state that is lower only once they have moved. For the states that count it found none more than 0.03 eV lower.", "At a charge of 0 the defect was also relaxed from the structure and spin that it has in HSE06, which gave no clearly lower state that it holds tightly.", "With r²SCAN, VASP also relaxed the states that are stable or nearly so in a larger supercell, of 252 atoms whose images lie 15.1 Å apart, and corrected them likewise. That changed their energies by 0.00 eV at 0, −0.02 eV at −1 and −0.05 eV at −2. DD-RSH-CAM wasn't run in that cell, and its energies at those charges are given the same changes. Any other charge takes the change of the nearest one that was repeated.", "As the Fermi level rises through the gap, the defect's charge goes from 0 to −2. (0/−2) lies 3.86 eV above the valence-band top and 0.57 eV below the conduction-band bottom. It takes more than one electron at once (negative U), and there the charge −1 lies 0.19 eV higher. No positive state was found to be stable in the gap.", "Counting from the valence-band top, the study from r²SCAN's energies, in HSE06's gap of 3.8 eV, has (0/−2) at 3.36 eV. That puts (0/−2) 0.41 eV below HSE06's conduction-band bottom.", "At a charge of −2, it has 6 O at 2.42 to 2.92 Å, where Bi had 6 O at 2.09 to 2.86 Å, and lies 0.3 Å off the site. At a charge of 0, it has 5 O at 2.08 to 2.30 Å, where Bi had 4 O at 2.09 to 2.32 Å, and lies 0.3 Å off the site.", "The defect's own relaxation in DD-RSH-CAM gained 0.14 eV at 0, 0.05 eV at −1 and 0.08 eV at −2.", "The following capture's numbers are only for information, and aren't settled, since one of its two states isn't counted as stable. At a charge of −2 the defect can capture a hole from the valence-band top, which frees 3.67 eV. The atoms then move, by 5.7 amu^½ Å in mass-weighted distance, and give 1.53 eV to phonons, so the emission peaks at 2.15 eV. Of that relaxation, 0.32 eV is the correction for the cell's size, mostly for the ions' polarisation beyond it. The motion and its forces are only those within the cell. By the forces that set off that motion, the phonons' mean energy is 41 meV, and so the Huang–Rhys factor is 37. That makes the band 0.59 eV wide at half its height in the cold, and 0.73 eV at 300 K. The two states' parabolas cross 0.75 eV up, which is the classical barrier to capture without light. Any error in DD-RSH-CAM's gap passes into these energies. This capture is at the level (−1/−2), 3.67 eV above the valence-band top and 0.76 eV below the conduction-band bottom. That isn't among the levels above, since the state at a charge of −1 misses being stable by 0.19 eV where it comes nearest. In that state, with one unpaired electron and 57% of the atoms' spin on one In, it has 4 O at 2.17 to 2.46 Å, where Bi had 4 O at 2.09 to 2.32 Å."]}, "run_times": ["HSE06 single point, with a search for lower states, in our DFT code, 2 runs (112 atoms): 852 to 1,543 s each on 8 vCPUs (AMD EPYC).", "HSE06 relaxation, with a search for lower states, in our DFT code, 5 runs (112 atoms): 1,200 to 2,303 s each on 8 vCPUs (AMD EPYC, Intel Xeon).", "HSE06 band edges of the host in our DFT code (28 atoms): 61 s on 16 vCPUs (AMD EPYC).", "HSE06 relaxation of the host's own cell in our DFT code (28 atoms): 318 s on 8 vCPUs (AMD EPYC).", "HSE06 band edges of the host in our DFT code (28 atoms): 111 s on 8 vCPUs (AMD EPYC).", "DD-RSH-CAM single point, with a search for lower states, in our DFT code, 2 runs (112 atoms): 1,713 to 2,222 s each on 8 vCPUs (AMD EPYC, Intel Xeon).", "DD-RSH-CAM relaxation, with a search for lower states, in our DFT code, 5 runs (112 atoms): 2,359 to 4,878 s each on 8 vCPUs (AMD EPYC, Intel Xeon).", "DD-RSH-CAM band edges of the host in our DFT code (28 atoms): 129 s on 16 vCPUs (AMD EPYC).", "DD-RSH-CAM relaxation of the host's own cell in our DFT code (28 atoms): 524 s on 8 vCPUs (AMD EPYC).", "DD-RSH-CAM band edges of the host in our DFT code (28 atoms): 783 s on 8 vCPUs (Intel Xeon).", "HSE06 single point of a reference in our DFT code, 2 runs (1 to 2 atoms): 26 to 30 s each on 8 vCPUs (AMD EPYC).", "r²SCAN single point, with a search for lower states, in our DFT code, 3 runs (112 atoms): 195 to 238 s each on 8 vCPUs (AMD EPYC, Intel Xeon).", "r²SCAN single point of a reference in our DFT code, 2 runs (1 to 2 atoms): 4 to 5 s each on 8 vCPUs (AMD EPYC)."]}